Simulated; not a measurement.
{"formula": "Y3Au2Cd3", "space_group": "P-62m", "property": "orbital make-up of the electronic states", "method": {"name": "r²SCAN, with Löwdin's projections of the states", "program": "our DFT code", "known_error": "In our tests on 61 crystals, our DFT code and VASP agreed within 0.05 eV on a centre and 1 point on a share nine times in ten, but another choice of orbitals often changes a share by 10 to 60% of itself, and typically moves a centre by 0.1 eV, or by 0.3 for an early metal's d and 0.7 for a metal's p."}, "notes": ["Our DFT code projects the states on free atoms' orbitals, made orthogonal by Löwdin's method, and our own script averages over energy, so counts and shares are approximate.", "A shell's centre is the mean energy of the middle 80% of its filled states, over all its element's atoms, and its marks are the means around their 10% and 90% points. Its count includes its share of the bonds, so a formally empty shell has one too.", "In our tests against measurement (in arXiv:1505.05245 and arXiv:2007.11150), r²SCAN put the d states of Zn and Cd 1.6 to 3.2 eV too high.", "Energies are from the Fermi level, and states are counted down to −12 eV, or −17 for Y 4d and Cd 4d. A shell may have gaps between its marks, so its centre is a mean and needn't be a level. Weight in a distant band can pull a mark far out, and the centre too.", "Densities of states are of both spins, and are converged to about 5%, except beside narrow peaks and in dips. Those at the Fermi level are averaged over about 0.1 eV, so beside a steep edge they take in its tail.", "The rest of the states lies in shells that aren't named, such as most elements' outer s, or in no orbital, as between the atoms. Most metals' empty p shells aren't projected on, so their neighbours' counts and shares take in part of that weight.", "The d shell of Y is wide enough to take in part of the neighbours' states, so its weight in the filled states and at the Fermi level can be too high.", "These states are calculated without spin–orbit coupling, which would split Au 5d."], "values": {"filled_shells": {"Y 4d": {"electrons_per_atom": 2.3, "centre_eV": -2.19, "lower_mark_eV": -5.7, "upper_mark_eV": -0.2}, "Au 5d": {"electrons_per_atom": 9.6, "centre_eV": -5.31, "lower_mark_eV": -5.8, "upper_mark_eV": -4.7}, "Cd 4d": {"electrons_per_atom": 9.9, "centre_eV": -8.98, "lower_mark_eV": -9.3, "upper_mark_eV": -8.7}}, "states_at_the_fermi_level_per_eV_per_atom": 0.73, "mean_states_per_eV_per_atom_in_ranges_from_the_fermi_level": {"−1.5 to 0 eV": 0.54, "−0.3 to 0 eV": 0.77, "0 to 0.3 eV": 0.7, "0 to 1.5 eV": 0.62}, "shares_at_the_fermi_level_percent": {"Y 4d": 58, "Au 5d": 2, "Cd 4d": 1, "the rest": 39}, "states_at_the_fermi_level_per_eV_per_atom_of_its_element": {"Y 4d": 1.13, "Au 5d": 0.065, "Cd 4d": 0.01}}, "structure": {"cell": {"a": 7.662, "c": 3.778}, "sites": [["Y", "3f", 0.4144, 0, 0], ["Au", "2d", "1/3", "2/3", 0.5], ["Cd", "3g", 0.7742, 0, 0.5]], "relaxed_in": "r²SCAN", "starting_structure": "a calculated one from the Alexandria database"}, "ground_state": {"method": "r²SCAN", "program": "our DFT code", "energy_above_hull_meV_per_atom": 14, "magnetic_order": "none"}, "notes_on_the_results": {"notes": ["Within 1.5 eV of the Fermi level the density of states, per eV and atom and averaged over about 0.1 eV, is highest (0.84) at −0.10 eV. Within 1.5 eV of the Fermi level it is lowest (0.23) at the lower end of that range."]}, "run_times": {"this_property": ["Our DFT code, r²SCAN single point with density of states (8 atoms, 324 k-points, 1,700-point k-mesh for the density of states): 2.2 min on 4 vCPUs (Intel Xeon)."]}}